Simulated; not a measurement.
{"formula": "Sc2NH2", "space_group": "P-3m1", "property": "optical response and colour of a metal", "method": {"name": "r²SCAN", "program": "dft", "known_error": "In our tests on 21 metals, its reflectance near 633 nm missed the measured one by 4 percentage points in the median, but by 19 to 28 in copper, TiN and AuAl₂, and in an earlier test by 38 in VN."}, "notes": ["The spectrum is that of independent particles, without local fields or spin–orbit coupling. The free electrons' damping isn't calculated, but taken as 0.1 eV. The transitions between bands are smeared by 0.1 eV, and their lifetimes, which would smooth peaks and dips, are left out.", "A reflectance is a flat surface's at normal incidence, and the colour is that of its mirror reflection in daylight. They and ε are means over polarisations. The film is free-standing and has that mean ε, and the sunlight is AM1.5G. The sphere is far smaller than the wavelength, and a value for a range is a mean over photon energy. The dip is the lowest clear local minimum from 390 to 750 nm, and its place is only rough.", "The lowest plasmon is taken as the first energy at which ε₁ rises through zero with an ε₂ under 2, or under 5 if that zero is sharp. The strongest peak of energy loss can lie far higher."], "values": {"unscreened_plasma_energy_of_free_electrons_eV": 3.89, "least_unscreened_plasma_energy_over_polarisations_eV": 3.73, "polarisation_of_plasmon_and_onset": "along c", "lowest_plasmon_eV": 1.11, "interband_onset_eV": 1.11, "width_of_clear_window_above_plasmon_eV": 0.0, "reflectance_percent": {"450 nm": 26, "550 nm": 27, "633 nm": 30, "650 nm": 31}, "permittivity_at_633_nm": {"ε1": 4.0, "ε2": 6.9}, "dip_in_reflectance": {"wavelength_nm": 500, "reflectance_percent": 26}, "interband_ε2": {"0.5 eV": 0.0, "0.75 eV": 0.0, "1 eV": 0.18, "1.25 eV": 2.9, "1.5 eV": 7.0, "2 eV": 6.6, "3 eV": 6.1, "5 eV": 4.3}, "colour_CIELAB": {"L*": 59, "a*": 3, "b*": 1, "C*": 3}, "sunlight_absorbed_by_an_opaque_piece_percent": 63, "daylight_through_a_10_nm_film_percent": 55, "width_of_hyperbolic_range_eV": 0.0, "absorption_of_a_small_sphere_in_water_um2_per_um3": {"400 to 700 nm": 14, "700 to 1350 nm": 13}, "mean_interband_ε2_from_800_to_2500_nm": 1.9}, "structure": {"cell": {"a": 3.252, "c": 5.357}, "sites": [["Sc", "2d", "1/3", "2/3", 0.2314], ["N", "1a", 0, 0, 0], ["H", "2d", "1/3", "2/3", 0.6145]], "relaxed_in": "r²SCAN", "starting_structure": "a calculated one, made by putting other elements into a structure from the Materials Project or the Crystallography Open Database and relaxing it with the learned potential PET-OMat"}, "ground_state": {"method": "r²SCAN", "program": "dft", "energy_above_hull_meV_per_atom": 5, "magnetic_order": "none"}, "notes_on_the_results": {"notes": ["The free electrons' plasma energy is 3.89 eV (3.7 across c and 4.2 along c). The plasmon is given for light polarised along c, where the crystal conducts best. With the transitions between bands, the lowest plasmon lies at 1.11 eV, where that polarisation's ε₁ rises through zero and ε₂, with the free electrons' part, is 2.3. With such a loss a zero counts only if its width is under a fifth of its energy, and this one's width is 0.12 eV, which depends on the assumed damping. By axis, the lowest plasmons are: 1.05 eV across c and 1.11 eV along c.", "Up to 8 eV, the mean ε₂ of the transitions between bands has local peaks of 7.7 at 1.7 eV and 9.9 at 3.4 eV. For light polarised along c, the ε₂ of the transitions between bands first reaches 1 at 1.11 eV. It is over 1 at the plasmon, so no clear window, in which it would stay under 1, opens there.", "Between 0.5 and 5 eV, a small sphere of it in water absorbs with its most prominent peak at 0.95 eV, where its cross-section for each volume is 45 μm² per μm³ and ε is −3.5 + 1.7i for the polarisation that absorbs most. The sphere's plasmon needs ε₁ near −3.5 and a small ε₂.", "From 3.43 eV to 3.75 eV, ε₁ is negative for one polarisation and positive for another, and that is the widest of several such stretches. But to count as hyperbolic it has to be larger in size than ε₂ in both, and no such range is 0.05 eV wide. Within that stretch it comes nearest at 3.56 eV, where ε is 2.9 + 9.1i across c and −0.42 + 7.6i along c."]}, "run_times": {"this_property": ["r²SCAN single point with independent-particle optics (5 atoms, 1,352 k-points, 43 bands, k·p interpolation between the k-points): 10 s on 4 vCPUs (AMD EPYC)."]}}